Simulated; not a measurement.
{"formula": "ZrTiNi2", "space_group": "R-3m", "property": "orbital make-up of the electronic states", "method": {"name": "r²SCAN, with Löwdin's projections of the states", "program": "our DFT code", "known_error": "In our tests on 61 crystals, our DFT code and VASP agreed within 0.05 eV on a centre and 1 point on a share nine times in ten, but another choice of orbitals often changes a share by 10 to 60% of itself, and typically moves a centre by 0.1 eV, or by 0.3 for an early metal's d and 0.7 for a metal's p."}, "notes": ["Our DFT code projects the states on free atoms' orbitals, made orthogonal by Löwdin's method, and our own script averages over energy, so counts and shares are approximate.", "A shell's centre is the mean energy of the middle 80% of its filled states, over all its element's atoms, and its marks are the means around their 10% and 90% points. Its count includes its share of the bonds, so a formally empty shell has one too.", "Energies are from the Fermi level, and states are counted down to −12 eV, or −17 for Zr 4d and Ti 3d. A shell may have gaps between its marks, so its centre is a mean and needn't be a level. Weight in a distant band can pull a mark far out, and the centre too.", "Densities of states are of both spins, and are converged to about 5%, except beside narrow peaks and in dips. Those at the Fermi level are averaged over about 0.1 eV, so beside a steep edge they take in its tail.", "The rest of the states lies in shells that aren't named, such as most elements' outer s, or in no orbital, as between the atoms. Most metals' empty p shells aren't projected on, so their neighbours' counts and shares take in part of that weight."], "structure": {"cell": {"a": 4.151, "c": 12.334}, "sites": [["Zr", "3a", 0, 0, 0], ["Ti", "3b", 0, 0, 0.5], ["Ni", "6c", 0, 0, 0.2145]], "relaxed_in": "r²SCAN", "starting_structure": "a calculated one from the Alexandria database"}, "values": {"filled_shells": {"Zr 4d": {"electrons_per_atom": 3.2, "centre_eV": -2.38, "lower_mark_eV": -4.3, "upper_mark_eV": -0.5}, "Ti 3d": {"electrons_per_atom": 2.9, "centre_eV": -2.18, "lower_mark_eV": -4.1, "upper_mark_eV": -0.4}, "Ni 3d": {"electrons_per_atom": 8.8, "centre_eV": -2.51, "lower_mark_eV": -3.6, "upper_mark_eV": -1.4}}, "states_at_the_fermi_level_per_eV_per_atom": 0.59, "mean_states_per_eV_per_atom_in_ranges_from_the_fermi_level": {"−1.5 to 0 eV": 0.78, "−0.3 to 0 eV": 0.48, "0 to 0.3 eV": 0.94, "0 to 1.5 eV": 1.01}, "shares_at_the_fermi_level_percent": {"Ti 3d": 36, "Zr 4d": 23, "Ni 3d": 21, "the rest": 20}, "states_at_the_fermi_level_per_eV_per_atom_of_its_element": {"Zr 4d": 0.53, "Ti 3d": 0.84, "Ni 3d": 0.25}}, "ground_state": {"method": "r²SCAN", "program": "our DFT code", "energy_above_hull_meV_per_atom": 57, "magnetic_order": "none"}, "notes_on_the_results": {"notes": ["Within 1.5 eV of the Fermi level the density of states, per eV and atom and averaged over about 0.1 eV, is highest (1.25) at +0.55 eV. Within 1.5 eV of the Fermi level it is lowest (0.45) at −0.10 eV.", "The remaining notes are on the crystal's structure and ground state.", "Another structure of this formula, one from Alexandria in space group P2_1/m, lies 51 meV per atom below the crystal."]}, "run_times": {"this_property": ["Our DFT code, r²SCAN single point with density of states (4 atoms, 10×10×10 k-mesh, 19×19×19 k-mesh for the density of states): 53 s on 4 vCPUs (Intel Xeon)."]}}